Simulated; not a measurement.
{"formula": "Ca5Ga4Al", "space_group": "P4/mmm", "property": "Bader charges", "method": {"name": "r²SCAN, with Bader's analysis of the density", "program": "our DFT code", "known_error": "In our tests on over 100 crystals, our DFT code's and VASP's mean charges of an element differed by 0.01 e in the median, and by about 0.3 e at most, in perchlorates, where our DFT code's match a calculation with all the electrons."}, "notes": ["A Bader charge is not an oxidation state: in a salt it's usually smaller, and in an alloy it also counts how the atoms share the space.", "Our own script averages the atoms' charges, and gives any maximum of the density on a bond between two like atoms of a non-metal or metalloid to those atoms.", "Electrons between the atoms, as in an electride, count as an atom's unless the density has a maximum there."], "structure": {"cell": {"a": 3.655, "c": 18.341}, "sites": [["Ca", "1a", 0, 0, 0], ["Ca", "2g", 0, 0, 0.1984], ["Ca", "2g", 0, 0, 0.3958], ["Ga", "2h", 0.5, 0.5, 0.0988], ["Ga", "2h", 0.5, 0.5, 0.2986], ["Al", "1d", 0.5, 0.5, 0.5]], "relaxed_in": "r²SCAN", "starting_structure": "a calculated one from the Alexandria database"}, "values": {"mean_charges_e": {"Ca": 1.3, "Ga": -1.32, "Al": -1.21}, "mean_basin_volumes_Å3": {"Ca": 14.8, "Ga": 33.9, "Al": 35.4}}, "ground_state": {"method": "r²SCAN", "program": "our DFT code", "energy_above_hull_meV_per_atom": 74, "magnetic_order": "none"}, "run_times": {"this_property": ["Our DFT code, r²SCAN single point with Bader charges (10 atoms, 392 k-points): 31 s on 4 vCPUs (AMD EPYC)."]}}